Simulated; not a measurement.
{"formula": "CeRhIn5", "space_group": "P4/mmm", "property": "relaxed structure and ground state", "method": {"name": "PBEsol", "program": "dft", "in_general": "The crystal is relaxed with density functional theory in a plane-wave PAW code, using PBEsol, a GGA functional, with spin. DFT starts from a learned potential's guess (PET-MAD or PET-OMat) where that lies near the starting structure, and from the starting structure too where the guess goes far. A few collinear magnetic orders are tried wherever a moment survives, and the relaxation keeps the starting symmetry unless such an order lowers it. All this is at 0 K, for perfectly ordered crystals, without zero-point energy, spin–orbit coupling, a Hubbard U or long-range dispersion forces."}, "notes": ["Ce's 4f electrons are in the valence. Functionals often place such levels poorly, and we haven't tested PBEsol on them."], "caution": "Some of these results are doubtful; see the notes after them.", "values": {"volume_Å3_per_atom": 22.74, "density_g_per_cm3": 8.53, "formation_energy_eV_per_atom": -0.455, "band_gap_eV": 0.0, "magnetic_order": "ferromagnetic", "net_spin_moment_μB_per_formula_unit": 0.8, "largest_atomic_spin_moment_μB": 0.63}, "structure": {"cell": {"a": 4.628, "c": 7.431}, "sites": [["Ce", "1a", 0, 0, 0], ["Rh", "1b", 0, 0, 0.5], ["In", "1c", 0.5, 0.5, 0], ["In", "4i", 0, 0.5, 0.3021]], "relaxed_in": "PBEsol", "starting_structure": "a calculated one from the Materials Project", "before_relaxation": {"space_group": "P4/mmm", "cell": {"a": 4.696, "c": 7.536}, "sites": [["Ce", "1a", 0, 0, 0], ["Rh", "1b", 0, 0, 0.5], ["In", "1c", 0.5, 0.5, 0], ["In", "4i", 0, 0.5, 0.3048]]}}, "notes_on_the_results": {"notes": ["Relaxed CeRhIn₅: space group P4/mmm, 7 atoms in the primitive cell, 22.74 Å³ per atom, 8.53 g/cm³", "Neighbours: Ce has 12 In (8 at 3.22 and 4 at 3.27 Å). Rh has 8 In at 2.74 Å [cube]. In1 has 8 In at 3.22 Å and 4 Ce at 3.27 Å [cuboctahedron]. In2 has 2 Rh at 2.74 Å, 7 In (1 at 2.94, 2 at 3.22 and 4 at 3.27 Å) and 2 Ce at 3.22 Å. The shortest Ce–Rh distance is 3.72 Å.", "Formation energy: −0.455 eV per atom, from fcc Ce (space group Fm-3m), fcc Rh (space group Fm-3m) and tetragonal In (space group I4/mmm).", "Magnetism: ferromagnetic, with a net moment of 0.80 μB per formula unit (μ₀M = 0.058 T). The moments within atomic spheres, whose radii are about 0.4 of each atom's shortest bond and so grow with it, are Ce 0.63 μB. DFT often gives a metal weak moments that the real one lacks, so these may not be real.", "This is the lowest state found from seven collinear starts. On the structure relaxed from parallel spins, rougher runs with fewer k-points give the states these energies in meV per Ce, by the share of Ce–Ce pairs that are opposed: parallel, −8.6; half at 4.63 Å and all at 7.43 Å (0.5 μB on Ce), −5.7; none at 4.63 Å and all at 7.43 Å, −5.4; half at 4.63 Å and none at 7.43 Å, −5.3; all at 4.63 Å and all at 7.43 Å, −4.1; no moments, 0. With the full k-points, and relaxed only where that promised a gain, the best other state lies 6.3 meV per Ce higher. The list leaves out further states, from −3.5 up.", "Band gap (PBEsol): none, so it is a metal. The density of states at the Fermi level, averaged over about 0.1 eV, is 0.97 per eV per atom. Its spin polarisation is 46%, in favour of the majority spin."]}, "run_times": {"this_calculation": ["PBEsol single point, 14 runs: from 4 s (7 atoms, 192 k-points, light settings) to 2.6 min (14 atoms, 288 k-points, spin-polarised) on 4 vCPUs (Intel Xeon), summing to 15 min.", "PBEsol single point, 8 runs (spin-polarised): from 32 s (14 atoms, 128 k-points, light settings) to 1.8 min (14 atoms, 288 k-points) on 16 vCPUs, summing to 7.6 min.", "PBEsol relaxation, 2 runs (7 atoms, 256 k-points, spin-polarised, 5 steps): 2.4 to 3.1 min each on 4 vCPUs (Intel Xeon).", "PBEsol single point with band energies, 2 runs (7 atoms, 576 k-points, bands at 129 k-points, spin-polarised): 34 to 48 s each on 16 vCPUs.", "Together these used 3.8 vCPU-hours."]}}